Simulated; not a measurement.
{"molecule": "HfS2", "what": "The cross section and rate for the ionisation of hafnium disulfide by electrons, with its polarisability, in the gas", "formula": "HfS2", "about": "Each species is calculated as one molecule in vacuum, in its lowest form found. Molecules are chosen to fill series, and some have never been made.", "series": ["The ions of MS2, in the gas"], "method": {"structure": "The lowest form found of the neutral, a singlet, from starts that the learned potential OrbMol-v2 proposed. It was relaxed in ωB97X-D3(BJ), in PySCF.", "cross_section": "The binary-encounter-Bethe (BEB) model of Kim and Rudd (Phys. Rev. A 50, 3954), a formula with no fitted constant, on the binding and kinetic energies of Hartree–Fock orbitals from PySCF 2.15.1. Those are in def2-TZVP. The level with the largest share (96%) of the orbital that ωB97X-D3(BJ)'s ion lacks is moved to ωB97M-V's vertical ionisation energy, as is any that lies above that, and the others keep Hartree–Fock's energies, which are often too deep. The rates depend strongly on those levels, so they're rougher than the peak. It's the total over all the ions that a collision gives, but leaves out excitation followed by autoionisation. Orbitals of like energies are listed together. Atoms beyond Ne have that basis uncontracted, and SBKJC core potentials, after Huo and Kim (Chem. Phys. Lett. 319, 576). Ionisation from those cores is left out.", "on_G₀W₀'s_levels": "The same sum, on ωB97X-D3(BJ)'s orbitals in that basis, with their binding energies from PySCF's G₀W₀ (density-fitted, by analytic continuation), and with no level moved. Each estimates a band of the photoelectron spectrum, without spin–orbit coupling, though beyond about 20 eV a real band often breaks up into satellites. Levels that DFT puts deeper than 40 eV only keep DFT's energies, and are marked so. A level's make-up is Löwdin's, in the free atoms' orbitals.", "dipole_and_polarisability": "ωB97M-V without its VV10 term, in PySCF, with all electrons in x2c-TZVPPall and diffuse functions. The polarisability is the electronic part alone, from the dipole in small static fields."}, "checks_against_measurements": ["On 1 measured peak cross section of a transition metal's compound, BEB on Hartree–Fock's levels is off by 0.30 Å² (2.0%), but that is too few to judge. BEB on G₀W₀'s levels is off by 9.7%.", "The rates, and the cross sections away from the peak, aren't checked.", "On 23 measured first photoelectron bands of transition metals' compounds (mostly closed shells), G₀W₀ is off by a mean of 0.25 eV (2.6%) and at most 0.7 eV, which passes the limit of 5% that was set beforehand. Their deeper levels aren't checked.", "On 16 measured polarisabilities (of hydrides, halides, three metallocenes and OsO4), ωB97M-V is off by a mean of 0.31 Å³ (3.6%), which passes the limit of 6% that was set beforehand, as do its trends. It had no case like this one, so this counts as unchecked."], "vertical_ionisation_energy_eV": {"ωB97M-V": 8.56, "PBE0-D3(BJ)": 8.41, "r²SCAN-D4": 8.35, "B2GP-PLYP-D3(BJ)": 8.54, "CCSD(T)": 8.5}, "Hartree–Fock_orbitals_[binding_eV,kinetic_eV,electrons]": [[8.8, 18.0, 2, "moved to the ionisation energy"], [9.6, 17.2, 2], [10.0, 18.4, 4], [10.6, 25.0, 2], [11.3, 20.1, 2], [22.8, 14.7, 2], [23.4, 13.3, 2], [46.3, 43.0, 6], [82.9, 33.0, 2]], "BEB_cross_section_Å²": {"10 eV": 0.481, "12 eV": 2.4, "15 eV": 5.31, "20 eV": 8.69, "30 eV": 12.2, "50 eV": 13.9, "70 eV": 13.6, "100 eV": 12.5, "200 eV": 9.13, "500 eV": 5.06, "1000 eV": 3.0}, "its_peak": {"eV": 54, "Å²": 13.9}, "BEB_rate_coefficient_for_Maxwellian_electrons_m³_per_s": {"kT = 2 eV": {"value": 1.1e-15, "with_the_methods'_highest_and_lowest_ionisation_energies": [1.1e-15, 1.1e-15]}, "kT = 3 eV": {"value": 6.9e-15, "with_the_methods'_highest_and_lowest_ionisation_energies": [6.9e-15, 7.1e-15]}, "kT = 5 eV": {"value": 3.4e-14, "with_the_methods'_highest_and_lowest_ionisation_energies": [3.4e-14, 3.5e-14]}, "kT = 10 eV": {"value": 1.4e-13, "with_the_methods'_highest_and_lowest_ionisation_energies": [1.4e-13, 1.4e-13]}}, "on_G₀W₀'s_levels": {"G₀W₀_levels_[binding_eV,kinetic_eV,electrons,make-up]": [[8.5, 18.6, 2, "94% S 3p"], [9.3, 18.0, 2, "82% S 3p"], [9.6, 19.2, 4, "70% S 3p, 26% Hf 5d"], [9.8, 25.5, 2, "69% S 3p, 23% Hf 5d"], [10.5, 20.3, 2, "70% S 3p"], [19.4, 13.9, 4, "83% S 3s"], [42.0, 43.0, 6, "98% Hf 5p", "DFT's"], [74.2, 33.5, 2, "98% Hf 5s", "DFT's"]], "BEB_cross_section_Å²": {"10 eV": 0.706, "12 eV": 2.98, "15 eV": 6.03, "20 eV": 9.54, "30 eV": 13.4, "50 eV": 15.1, "70 eV": 14.8, "100 eV": 13.5, "200 eV": 9.85, "500 eV": 5.44, "1000 eV": 3.22}, "its_peak": {"eV": 53, "Å²": 15.2}, "BEB_rate_coefficient_for_Maxwellian_electrons_m³_per_s": {"kT = 2 eV": 1.3e-15, "kT = 3 eV": 8e-15, "kT = 5 eV": 3.9e-14, "kT = 10 eV": 1.5e-13}, "agreement": "Its first level, at 8.51 eV, is 1% below ωB97M-V's vertical ionisation energy. Its peak is 9% above that on Hartree–Fock's levels, and its rate at kT = 3 eV is 16% above theirs."}, "in_ωB97M-V": {"dipole_moment_D": 7.13, "mean_polarisability_Å³": 13.7}, "atoms_in_ωB97X-D3(BJ)_Å": "Hf 0.000 0.000 0.000; S 2.032 0.848 0.026; S -1.405 1.161 -1.236", "run_times": ["ωB97X-D3(BJ) relaxations of a neutral species, with its vibrations, and its single points in four functionals and with spin–orbit coupling, and its ions at that structure, its Hartree–Fock orbitals and its dipole in small fields, in PySCF (3 atoms): 420 s on 4 vCPUs (AMD EPYC).", "ωB97X-D3(BJ) single points of a neutral and its cation, with the neutral's Hartree–Fock orbitals and G0W0 levels, in PySCF (3 atoms): 17 s on 4 vCPUs (AMD EPYC)."]}